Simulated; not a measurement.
{"formula": "SrCa2Au", "space_group": "Pnma", "property": "plasma frequency and Fermi velocity", "method": {"name": "r²SCAN", "program": "The DFT code and BoltzTraP2 26.3.1", "known_error": "In our tests on 28 metals, its plasma frequencies missed the measured ones by 13% in the median and were mostly too high, most of all in the magnets Fe and FeSn, at 1.7 and 2.6 times the measured."}, "notes": ["BoltzTraP2 interpolated the bands from 3192 irreducible k-points. The sums over the Fermi surface are at 300 K, without spin–orbit coupling. The plasma frequency is Drude's, unscreened. All electrons are taken to have one mean free path λ, which isn't calculated. Correlations that make electrons heavier are left out.", "These are the figures of the magnetic order that is given, and can change much with that order."], "caution": "The crystal's structure or ground state is in some doubt; see the notes after the results.", "values": {"plasma_frequency_eV": 2.19, "rms_fermi_velocity_1e5_m_per_s": 2.83, "resistivity_times_mean_free_path_1e-16_ohm_m2": 32.2, "lowest_plasma_frequency_eV": 2.07, "highest_plasma_frequency_eV": 2.29, "resistivity_times_mean_free_path_along_best_axis_1e-16_ohm_m2": 31.4, "resistivity_times_mean_free_path_along_worst_axis_1e-16_ohm_m2": 33.9, "spin_polarisation_of_current_percent": 13}, "structure": {"cell": {"a": 8.056, "b": 10.205, "c": 6.848}, "sites": [["Sr", "4c", 0.0353, 0.25, 0.1362], ["Ca", "8d", 0.1701, 0.0668, 0.6591], ["Au", "4c", 0.3809, 0.25, 0.925]], "relaxed_in": "r²SCAN", "starting_structure": "a calculated one from the Alexandria database"}, "ground_state": {"method": "r²SCAN", "program": "dft", "energy_above_hull_meV_per_atom": null, "magnetic_order": "ferromagnetic"}, "notes_on_the_results": {"notes": ["The plasma frequency is 2.29 eV along a, 2.21 along b and 2.07 along c, with a root mean square of 2.19.", "The resistivity times λ is 31.4 × 10⁻¹⁶ Ω m² along a, 31.5 along b and 33.9 along c, with a harmonic mean of 32.2.", "The mean plasma frequency is 1.65 eV for the majority spin and 1.45 eV for the minority spin, which add in squares. In these sums the two spins have 0.48 and 0.33 states per eV and atom, with root-mean-square velocities of 2.77 and 2.91 × 10⁵ m/s. With one relaxation time, the current's spin polarisation is 13%, in favour of the majority spin.", "The remaining notes are on the crystal's structure and ground state.", "DFT often gives a metal weak moments that the real one lacks, so this one's may not be real.", "A first run with spin–orbit coupling lost most or all of the spin moments, or their order. So the values with the coupling are from a repeat from larger moments, which ended with a free energy 1.5 meV per atom lower. The first runs, with the coupling and without it, were on the DFT code, and the repeats on 0.2.0."]}, "run_times": {"this_property": ["r²SCAN single point with band energies, 19 runs (16 atoms, 160 k-points, spin-polarised): from 2.2 min (bands at 81 k-points) to 6.6 min (bands at 320 k-points) on 16 vCPUs (Intel Xeon), summing to 68 min.", "BoltzTraP2, band interpolation and Boltzmann transport, 5 runs (16 atoms): from 3 s (18 bands, 36 irreducible k-points) to 13 s (18 bands, 1,190 irreducible k-points) on 4 vCPUs (Intel Xeon), summing to 29 s.", "BoltzTraP2, band interpolation and Boltzmann transport (16 atoms, 18 bands, 3,192 irreducible k-points): 43 s on 32 vCPUs (AMD EPYC).", "Together these used 19 vCPU-hours."]}}